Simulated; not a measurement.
{"material": "amorphous Si₀.₇Y₀.₃O₁.₈₅ on GaN", "family": "amorphous insulators on GaN and silicon carbide", "design": {"channel": "GaN", "host": "Si", "guest": "Y", "share": 0.3, "nitrogen": 0}, "what": "one cell of amorphous Si₀.₇Y₀.₃O₁.₈₅", "formula": "Y12O74Si28", "method": "Quenched from the melt with the learned potential PET-MAD, which also gave the vibrations, and relaxed with its cell in r²SCAN (our DFT code). The gap with vibrations is from one snapshot, so its difference from the gap at rest is noisy. A gap is at Γ. It passes over one filled level for every 20 anions, and up to as many empty ones that are spread over fewer than ten atoms. The optical permittivity is from r²SCAN in VASP.", "check_against_measurements": {"summary": "Barriers for holes were compared with 18 photoemission values from three groups, mostly of simple oxides on GaN. A change of insulator within one group's values was 0.63 eV off, against 1.03 eV for predicting no change, but among the metal oxides alone it was hardly better than predicting no change. Barriers for electrons failed the same check (1.6 eV off, no better than no change), and oxynitrides, the interface's own dipole and the other properties are unchecked.", "properties": {"barrier for holes": {"bar": "missed, with an error in a change of 0.63 eV, where 0.5 was allowed and predicting no change gives 1.03", "least_change_taken_as_resolved": "0.65 eV"}}, "failed": {"barrier for electrons": "an error in a change of 1.63 eV, against a bar of 0.50 and 1.60 for predicting no change"}}, "caveats": ["The hybrid's gaps of these glasses can miss those of real films by about 2 eV either way. Silica's is 9.9 eV against a measured 8.9 (Afanas'ev and Stesmans, 2000), and MgO's barriers on GaN are 2.3 eV for holes and 0.1 for electrons, against a measured 1.2 and 2.8 (Supardan and colleagues, 2019)."], "caution": "Some of these results are doubtful; see the notes after them.", "quench_ps": 13.8, "partly_crystallised": false, "density_g_cm3": 3.176, "optical_permittivity_zz": 2.61, "gap_ev": {"r2scan": 5.134, "hse06": 6.239, "dielectric_dependent_pbe0": 8.321, "dielectric_dependent_pbe0_with_vibrations": 7.911}, "cations": {"Si": {"anions_around": 4.0, "median_bond_angstrom": 1.624}, "Y": {"anions_around": 6.5, "median_bond_angstrom": 2.333}}, "largest_force_left_ev_angstrom": 0.063, "structure_from_learned_potential": {"lattice_angstrom": [[11.66, 0.0, 0.0], [0.0, 11.66, 0.0], [0.0, 0.0, 11.66]], "sites_fractional": [["O", 0.2769, 0.4584, 0.5589], ["O", 0.4394, 0.1153, 0.4012], ["O", 0.8651, 0.7168, 0.5926], ["O", 0.8749, 0.2712, 0.9983], ["Si", 0.5941, 0.5296, 0.6837], ["Si", 0.6422, 0.7857, 0.4459], ["Si", 0.9902, 0.1469, 0.7046], ["Si", 0.0975, 0.2412, 0.4656], ["O", 0.1921, 0.4176, 0.0401], ["O", 0.8891, 0.5841, 0.3717], ["O", 0.56, 0.8324, 0.7864], ["Si", 0.6214, 0.1377, 0.9649], ["O", 0.3074, 0.831, 0.4392], ["O", 0.667, 0.257, 0.9106], ["O", 0.2076, 0.9586, 0.5997], ["Y", 0.9058, 0.4988, 0.539], ["Si", 0.7847, 0.2128, 0.5932], ["O", 0.0025, 0.0084, 0.6814], ["O", 0.7731, 0.649, 0.1803], ["Si", 0.0672, 0.4782, 0.0727], ["O", 0.0294, 0.1554, 0.1144], ["Si", 0.8549, 0.9074, 0.1282], ["O", 0.6391, 0.0304, 0.8889], ["Si", 0.5407, 0.2839, 0.68], ["O", 0.3825, 0.9173, 0.2306], ["O", 0.6, 0.3983, 0.7268], ["Si", 0.2937, 0.4611, 0.9535], ["O", 0.1986, 0.5562, 0.3555], ["O", 0.9996, 0.3828, 0.1482], ["O", 0.9269, 0.5801, 0.7474], ["O", 0.3772, 0.724, 0.8512], ["O", 0.1832, 0.8144, 0.2398], ["O", 0.7349, 0.888, 0.4404], ["Si", 0.1981, 0.9166, 0.4669], ["O", 0.4189, 0.4432, 0.3844], ["O", 0.551, 0.6038, 0.79], ["O", 0.0326, 0.4056, 0.7471], ["O", 0.8118, 0.4188, 0.851], ["O", 0.6717, 0.1245, 0.0948], ["Si", 0.612, 0.8764, 0.666], ["Y", 0.3614, 0.5316, 0.2372], ["Y", 0.733, 0.8744, 0.9103], ["O", 0.5487, 0.325, 0.1932], ["Y", 0.6033, 0.7229, 0.1585], ["O", 0.4181, 0.7021, 0.273], ["O", 0.0328, 0.1645, 0.3761], ["O", 0.0786, 0.7983, 0.6904], ["O", 0.7272, 0.5624, 0.6514], ["Y", 0.0566, 0.0177, 0.2588], ["O", 0.5344, 0.9722, 0.6104], ["Y", 0.1885, 0.306, 0.7412], ["Si", 0.1236, 0.9261, 0.7086], ["Y", 0.6128, 0.0557, 0.4724], ["O", 0.3336, 0.5813, 0.017], ["O", 0.835, 0.2419, 0.2132], ["O", 0.067, 0.2122, 0.603], ["O", 0.7239, 0.8639, 0.1118], ["Si", 0.4146, 0.4383, 0.5193], ["Si", 0.3061, 0.1436, 0.375], ["O", 0.9527, 0.8456, 0.2058], ["Y", 0.1219, 0.6287, 0.7416], ["Si", 0.4021, 0.8236, 0.3368], ["O", 0.4804, 0.1609, 0.996], ["Si", 0.7544, 0.1295, 0.2099], ["O", 0.6093, 0.7614, 0.579], ["O", 0.6717, 0.6707, 0.3737], ["O", 0.9996, 0.4983, 0.9509], ["Y", 0.1317, 0.0829, 0.962], ["O", 0.1977, 0.9948, 0.1148], ["O", 0.3122, 0.8054, 0.0489], ["O", 0.2505, 0.4684, 0.8219], ["Si", 0.7686, 0.5885, 0.3017], ["Si", 0.6281, 0.4349, 0.1753], ["O", 0.71, 0.4209, 0.0605], ["O", 0.8471, 0.0254, 0.2121], ["Si", 0.2658, 0.8817, 0.1546], ["O", 0.4016, 0.3716, 0.9609], ["O", 0.4477, 0.3158, 0.5805], ["O", 0.238, 0.227, 0.4669], ["O", 0.8951, 0.9388, 0.9995], ["Si", 0.5161, 0.7208, 0.8546], ["Si", 0.9403, 0.4642, 0.8317], ["Y", 0.0465, 0.6982, 0.2834], ["Si", 0.8133, 0.6631, 0.7082], ["Si", 0.1676, 0.4961, 0.4746], ["Si", 0.94, 0.2605, 0.1221], ["O", 0.0659, 0.8819, 0.4345], ["O", 0.6414, 0.2055, 0.6214], ["O", 0.8216, 0.336, 0.5462], ["O", 0.7448, 0.9117, 0.6919], ["Si", 0.763, 0.3446, 0.959], ["O", 0.7996, 0.0987, 0.5164], ["O", 0.7105, 0.4619, 0.2876], ["Si", 0.4042, 0.2415, 0.9088], ["O", 0.5738, 0.7391, 0.9776], ["O", 0.463, 0.2294, 0.7821], ["O", 0.8594, 0.1871, 0.7105], ["O", 0.5012, 0.532, 0.5791], ["O", 0.0789, 0.3824, 0.4603], ["Si", 0.2889, 0.7055, 0.9571], ["O", 0.3065, 0.1927, 0.2469], ["O", 0.0845, 0.5926, 0.1424], ["O", 0.6551, 0.1229, 0.303], ["O", 0.7732, 0.7185, 0.8224], ["Y", 0.8801, 0.9038, 0.5603], ["O", 0.1648, 0.6882, 0.9073], ["O", 0.2717, 0.2053, 0.8921], ["Y", 0.487, 0.1612, 0.2094], ["O", 0.5333, 0.8527, 0.3809], ["O", 0.0862, 0.575, 0.5547], ["O", 0.0601, 0.1841, 0.8163], ["O", 0.2237, 0.0259, 0.3797], ["O", 0.1701, 0.9627, 0.8301], ["O", 0.5406, 0.5425, 0.1602]]}, "structure_after_r2scan": {"lattice_angstrom": [[11.276, 0.139, -0.07], [0.139, 12.367, -0.058], [-0.07, -0.058, 11.389]], "sites_fractional": [["O", 0.2789, 0.4526, 0.5535], ["O", 0.4421, 0.1167, 0.3885], ["O", 0.894, 0.7251, 0.6361], ["O", 0.8789, 0.2751, 0.0048], ["Si", 0.5965, 0.5313, 0.6733], ["Si", 0.6511, 0.7907, 0.4422], ["Si", 0.9991, 0.1596, 0.7126], ["Si", 0.0986, 0.2424, 0.4631], ["O", 0.2234, 0.4175, 0.0649], ["O", 0.888, 0.5723, 0.3991], ["O", 0.5439, 0.8261, 0.7824], ["Si", 0.6295, 0.1428, 0.955], ["O", 0.3106, 0.8392, 0.44], ["O", 0.6753, 0.2556, 0.9015], ["O", 0.2276, 0.9775, 0.6018], ["Y", 0.9019, 0.4601, 0.5524], ["Si", 0.7835, 0.2001, 0.5915], ["O", 0.0144, 0.0302, 0.6857], ["O", 0.807, 0.6431, 0.1949], ["Si", 0.0828, 0.4544, 0.0832], ["O", 0.0365, 0.1496, 0.1137], ["Si", 0.8459, 0.8991, 0.1336], ["O", 0.6419, 0.034, 0.8876], ["Si", 0.5438, 0.2984, 0.66], ["O", 0.3665, 0.8997, 0.222], ["O", 0.6105, 0.4045, 0.7078], ["Si", 0.3062, 0.4654, 0.9596], ["O", 0.1732, 0.5627, 0.3662], ["O", 0.0208, 0.363, 0.1613], ["O", 0.9252, 0.5786, 0.7796], ["O", 0.3638, 0.7113, 0.8325], ["O", 0.1905, 0.7604, 0.2241], ["O", 0.7531, 0.8788, 0.4462], ["Si", 0.2058, 0.9299, 0.4699], ["O", 0.4024, 0.4677, 0.3628], ["O", 0.5502, 0.6028, 0.7813], ["O", 0.0001, 0.3927, 0.7314], ["O", 0.8049, 0.4259, 0.8654], ["O", 0.6764, 0.1353, 0.0911], ["Si", 0.607, 0.8715, 0.6662], ["Y", 0.3232, 0.5714, 0.233], ["Y", 0.715, 0.8705, 0.9132], ["O", 0.5444, 0.3328, 0.2113], ["Y", 0.6066, 0.7064, 0.1564], ["O", 0.4334, 0.7071, 0.2801], ["O", 0.0262, 0.1665, 0.379], ["O", 0.0827, 0.8408, 0.6846], ["O", 0.7358, 0.5669, 0.6464], ["Y", 0.0433, 0.0176, 0.2676], ["O", 0.5323, 0.9659, 0.6073], ["Y", 0.1833, 0.3218, 0.7495], ["Si", 0.1403, 0.9555, 0.7126], ["Y", 0.6109, 0.0456, 0.4684], ["O", 0.3248, 0.589, 0.0119], ["O", 0.8455, 0.2313, 0.221], ["O", 0.0774, 0.2181, 0.6063], ["O", 0.7116, 0.8541, 0.1274], ["Si", 0.416, 0.4476, 0.4983], ["Si", 0.3037, 0.1371, 0.3567], ["O", 0.9482, 0.8459, 0.217], ["Y", 0.0834, 0.6746, 0.7187], ["Si", 0.4063, 0.8258, 0.334], ["O", 0.4871, 0.1771, 0.9835], ["Si", 0.7603, 0.1293, 0.2096], ["O", 0.6129, 0.7643, 0.5755], ["O", 0.6742, 0.679, 0.3689], ["O", 0.0213, 0.4571, 0.9536], ["Y", 0.1672, 0.0972, 0.9792], ["O", 0.1672, 0.9624, 0.1215], ["O", 0.299, 0.8014, 0.0283], ["O", 0.2468, 0.464, 0.8317], ["Si", 0.7727, 0.5862, 0.3152], ["Si", 0.6148, 0.4388, 0.183], ["O", 0.7012, 0.4108, 0.0697], ["O", 0.8442, 0.0211, 0.2053], ["Si", 0.2479, 0.8552, 0.1481], ["O", 0.4258, 0.3871, 0.9567], ["O", 0.4659, 0.3299, 0.5449], ["O", 0.2413, 0.2267, 0.4451], ["O", 0.8795, 0.917, 0.9993], ["Si", 0.5075, 0.7145, 0.8456], ["Si", 0.9391, 0.4578, 0.8386], ["Y", 0.0173, 0.6827, 0.2659], ["Si", 0.8143, 0.6584, 0.7251], ["Si", 0.1584, 0.4908, 0.4803], ["Si", 0.9502, 0.254, 0.1275], ["O", 0.0684, 0.9027, 0.4405], ["O", 0.6376, 0.2032, 0.6201], ["O", 0.8177, 0.3107, 0.5304], ["O", 0.7414, 0.9028, 0.7052], ["Si", 0.7612, 0.3435, 0.9647], ["O", 0.7988, 0.0838, 0.5272], ["O", 0.7027, 0.4745, 0.2945], ["Si", 0.4152, 0.2654, 0.9012], ["O", 0.5585, 0.7336, 0.9761], ["O", 0.454, 0.26, 0.7629], ["O", 0.8611, 0.1916, 0.714], ["O", 0.5036, 0.5359, 0.5634], ["O", 0.0768, 0.3775, 0.4606], ["Si", 0.2738, 0.7007, 0.9415], ["O", 0.301, 0.1676, 0.2195], ["O", 0.0854, 0.5693, 0.144], ["O", 0.6596, 0.1244, 0.3046], ["O", 0.754, 0.7131, 0.8329], ["Y", 0.8927, 0.9056, 0.5831], ["O", 0.1432, 0.6872, 0.8943], ["O", 0.2787, 0.2314, 0.8998], ["Y", 0.4944, 0.177, 0.2028], ["O", 0.541, 0.8621, 0.3764], ["O", 0.0766, 0.5536, 0.5753], ["O", 0.0699, 0.1921, 0.8293], ["O", 0.2264, 0.0268, 0.3742], ["O", 0.1915, 0.9845, 0.8379], ["O", 0.5303, 0.5426, 0.1541]]}, "notes_on_the_results": {"known_limit": "Against 12 measured cases on GaN and SiC, ten of this method's conduction edges were within about 0.8 eV, as often high as low. MgO's was about 3 eV too low, and that of an oxide of Al and Ti 1.5 eV too high. So a change in the barrier for electrons between insulators was no better than predicting none. "}, "run_times": ["r²SCAN and HSE06 on the channel's crystal in our DFT code (4 atoms): 11 s on 16 vCPUs (Intel Xeon).", "melt, quench and vibrations of the glass with PET-MAD, 6 runs (114 atoms): 1,018 to 1,078 s each on 4 vCPUs (Intel Xeon).", "r²SCAN relaxation of the glass in our DFT code, 6 runs (114 atoms): 362 to 572 s each on 16 vCPUs (AMD EPYC, Intel Xeon).", "levels of the glass in our DFT code, once with HSE06 and twice with dielectric-dependent PBE0, 6 runs (114 atoms): 192 to 746 s each on 16 vCPUs (AMD EPYC, Intel Xeon).", "melt and quench of the insulator on the channel with PET-MAD, 10 runs (291 atoms): 843 to 1,923 s each on 16 vCPUs (AMD EPYC, Intel Xeon).", "r²SCAN relaxation of the stack in our DFT code, 10 runs (381 atoms): 262 to 551 s each on 16 vCPUs (AMD EPYC, Intel Xeon)."]}